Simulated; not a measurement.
{"formula": "BiZnCoO5", "space_group": "P2_1/c", "property": "refractive index and optical absorption", "method": {"name": "r²SCAN+U by independent particles, moved to HSE06's gap, without excitons, local fields, phonons or spin–orbit coupling", "program": "dft", "known_error": "We have no test on magnets, and in our tests on 54 other crystals with direct gaps over 1.2 eV, it missed the refractive index measured below the gap by 3% on average."}, "notes": ["The onsets share the error of HSE06's gap. In our tests on 44 magnetic insulators of 3d metals, HSE06 missed the measured gap, mostly an edge of absorption, by 0.7 eV on average, and was usually too wide.", "The remaining notes are on the crystal's structure and ground state.", "In our tests on oxides, the gap in r²SCAN with a U missed measured ones by 0.5 eV on average, and was about as often too wide as too narrow.", "r²SCAN+U can choose the wrong magnetic order, or give one to a crystal that really has none."], "caution": "Some of these results are doubtful; see the notes after them.", "values": {"refractive_index_at_long_wavelengths": 2.26, "electronic_permittivity": 5.11, "refractive_index_at_589_nm": 2.57, "refractive_index_at_589_nm_by_polarisation": {"nearly perpendicular to the bc plane": 2.37, "at 4° from c": 2.62, "along b": 2.71}, "birefringence_at_long_wavelengths": 0.223, "birefringence_at_589_nm": 0.338, "abbe_number": null, "onset_of_direct_absorption_at_1_per_μm_eV": 2.05, "onset_above_band_gap_eV": 0.17, "onset_of_direct_absorption_at_10_per_μm_eV": 2.68, "direct_absorption_at_589_nm_per_μm": 1.4, "efficiency_of_an_ideal_solar_cell_0.5_μm_thick_by_direct_absorption_percent": 19.0}, "structure": {"cell": {"a": 5.097, "b": 10.492, "c": 8.359, "beta": 102.65}, "sites": [["Bi", "4e", 0.0368, 0.0997, 0.1574], ["Zn", "4e", 0.4824, 0.1329, 0.8517], ["Co", "4e", 0.1045, 0.6181, 0.9249], ["O", "4e", 0.113, 0.5597, 0.1326], ["O", "4e", 0.2018, 0.2177, 0.6908], ["O", "4e", 0.2244, 0.0484, 0.9628], ["O", "4e", 0.2755, 0.7188, 0.4692], ["O", "4e", 0.2996, 0.5454, 0.7825]], "relaxed_in": "r²SCAN+U (U = 2.3 eV on Co)", "starting_structure": "a calculated one from the Materials Project"}, "ground_state": {"method": "r²SCAN+U", "program": "dft", "energy_above_hull_meV_per_atom": 152, "magnetic_order": "antiferromagnetic", "kind_of_order_is_decided_in_this_method": false}, "notes_on_the_results": {"notes": ["Every transition is moved up by 1.00 eV, which makes the least direct gap 2.00 eV, as in HSE06. The band gap in HSE06 is 1.88 eV, and without phonons nothing is absorbed between the two.", "The transition across r²SCAN+U's least direct gap, at Γ, is weak: its Kane energy 2|p|²/m is 0.29 eV, as a mean over polarisations. The first transition at that point whose mean Kane energy is 1 eV or more lies 0.47 eV higher.", "Some polarisation reaches 1 per μm at 2.00 eV, and at 2.35 eV all of them do, a spread of 0.35 eV. The first polarisation lies along b and the last nearly perpendicular to the bc plane, 90° apart.", "Up to 9 eV, the mean ε₂, smoothed by 0.1 eV, has a peak of 5.2 at 4.1 eV.", "Light of 589 nm lies above the direct gap, so the index there is the real part of a complex one, which we haven't tested and which can change fast with the wavelength. The mean index rises by 0.2761 from 656 to 486 nm, for an Abbe number of 5.7, which doesn't count, since the crystal absorbs at or near those wavelengths.", "Sunlight (AM1.5G) offers 17.4 mA/cm² above the band gap of 1.88 eV, of which a film 500 nm thick on a mirror, with no reflection at its front, absorbs 13.1 by direct transitions. With only the radiative loss of a perfect absorber with that gap, a film's efficiency would be 19.0%. That is as uncertain as the absorption near the edge.", "The shift exceeds the gap that it corrects, so the strength of the absorption near the edge is uncertain. Where that absorption is strong, the index is uncertain too, even at long wavelengths. In a magnet one shift for all transitions is crude, and those within an ion's own shell, which colour many such crystals, are missing. If p, d or f levels of Bi form a band edge, spin–orbit coupling mixes them, which can brighten a weak or forbidden transition, though not one that parity forbids, and can shrink the spread between polarisations.", "The remaining notes are on the crystal's structure and ground state.", "The crystal's relaxation moved far from the starting structure."]}, "run_times": {"this_property": ["HSE06 single point with band energies (32 atoms, 20 k-points, bands at 7 k-points, spin-polarised): 5.0 min on 16 vCPUs (Intel Xeon).", "r²SCAN+U single point with independent-particle optics (32 atoms, 108 k-points, 262 bands, k·p interpolation between the k-points, spin-polarised): 3.8 min on 16 vCPUs (AMD EPYC).", "r²SCAN+U single point with independent-particle optics (32 atoms, 108 k-points, 1 k-point for the optics, 61 empty bands, spin-polarised): 7.9 min on 16 vCPUs (Intel Xeon).", "Together these used 4.5 vCPU-hours."]}}